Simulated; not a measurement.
{"formula": "K2PdF6", "space_group": "P-3m1", "property": "Seebeck coefficient against doping and temperature", "of": {"carriers": "holes"}, "method": {"name": "Boltzmann equation at a constant relaxation time, on r²SCAN's bands with spin–orbit coupling", "program": "The DFT code and BoltzTraP2 26.3.1", "known_error": "In our only tests with gaps over 1 eV in r²SCAN, on three oxides and TiCoSb, whose gaps reach 2.2 eV, it fell short of all 14 measured coefficients, typically by a third."}, "notes": ["BoltzTraP2 interpolated the bands from 66 k-points that symmetry leaves distinct, and misses further points near the edges by about 1 meV.", "Each mass is that of one parabolic band with as many holes and the same conductivity or Seebeck coefficient.", "The values without an axis are for grains of all orientations side by side.", "While one sign of carrier conducts, the coefficient depends on how the relaxation time changes with energy, and not on its length. The second set of values has scattering in proportion to the density of states, which in doped crystals missed measurements by more, nearly always falling short, and sometimes had the wrong sign.", "Doping only moves the Fermi level in the static crystal's bands, which is crude at 10²¹ per cm³. Phonon drag and polarons are left out, and whether the crystal can be so doped or so heated isn't calculated.", "The remaining notes are on the crystal's structure and ground state.", "In our tests on compounds of Rh, Ir, Pd, Pt or Au with oxygen or a halogen, the gap in r²SCAN was typically 30 to 50% narrower than HSE06's, which may itself be too wide."], "caution": "Some of these results are doubtful; see the notes after them.", "values": {"net_doping_per_cm3": [1e+18, 1e+19, 1e+20, 1e+21], "seebeck_coefficient_microvolt_per_K": {"300 K": [803, 604, 406, 208], "600 K": [840, 641, 443, 242], "900 K": [865, 666, 468, 268]}, "seebeck_coefficient_with_scattering_by_density_of_states_microvolt_per_K": {"300 K": [783, 585, 387, 194], "600 K": [845, 647, 448, 250], "900 K": [871, 672, 474, 275]}, "seebeck_coefficient_by_axis_microvolt_per_K": {"a": {"300 K": [828, 630, 431, 233], "600 K": [856, 658, 459, 258], "900 K": [874, 676, 477, 277]}, "c": {"300 K": [770, 572, 373, 170], "600 K": [805, 607, 408, 206], "900 K": [840, 642, 443, 244]}}, "conductivity_over_relaxation_time_1e18_per_ohm_m_s": {"300 K": [0.0024, 0.024, 0.24, 2.2], "600 K": [0.0015, 0.015, 0.15, 1.4], "900 K": [0.0011, 0.011, 0.11, 1.1]}, "conductivity_over_relaxation_time_by_axis_1e18_per_ohm_m_s": {"a": {"300 K": [0.0021, 0.021, 0.21, 2.0], "600 K": [0.0015, 0.015, 0.15, 1.5], "900 K": [0.0012, 0.012, 0.12, 1.2]}, "c": {"300 K": [0.0031, 0.031, 0.31, 2.7], "600 K": [0.0015, 0.015, 0.15, 1.3], "900 K": [0.00095, 0.0095, 0.095, 0.88]}}, "fermi_level_below_the_valence_band_top_eV": {"300 K": [-0.2, -0.14, -0.08, -0.01], "600 K": [-0.43, -0.32, -0.2, -0.07], "900 K": [-0.68, -0.51, -0.33, -0.14]}, "conductivity_mass_in_electron_masses": {"300 K": [12, 12, 12, 13], "600 K": [18, 18, 18, 19], "900 K": [25, 25, 25, 26]}, "seebeck_mass_in_electron_masses": {"300 K": [11, 11, 11, 10], "600 K": [7.3, 7.3, 7.3, 6.9], "900 K": [5.9, 5.9, 5.9, 5.7]}, "highest_power_factor_over_relaxation_time_1e10_W_per_m_K2_s": {"300 K": 9.7, "600 K": 8.5, "900 K": 7.7}, "doping_at_that_power_factor_per_cm3": {"300 K": 1e+21, "600 K": 1e+21, "900 K": 1e+21}, "seebeck_coefficient_at_that_power_factor_microvolt_per_K": {"300 K": 208, "600 K": 242, "900 K": 268}, "gap_of_these_bands_eV": 2.59}, "structure": {"cell": {"a": 5.709, "c": 4.616}, "sites": [["K", "2d", "1/3", "2/3", 0.2835], ["Pd", "1a", 0, 0, 0], ["F", "6i", 0.1627, 0.8373, 0.7736]], "relaxed_in": "r²SCAN", "starting_structure": "a calculated one from the Materials Project"}, "ground_state": {"method": "r²SCAN", "program": "dft", "energy_above_hull_meV_per_atom": 0, "magnetic_order": "none"}, "notes_on_the_results": {"notes": ["The holes are so heavy that they may hop rather than move in bands, which the calculation assumes.", "The bands have a gap of 2.59 eV, against a gap of 2.61 eV without spin–orbit coupling.", "Within 0.3 eV of their top, the valence bands have maxima at H (one valley), at M (3 valleys, 0.03 eV lower), at K (2 valleys, 0.21 eV lower), at a point near k = (0.5, 0, 0.3) (6 valleys, 0.22 eV lower) and further off at other points. Here k is in the reciprocal axes of the conventional cell. Valleys with a barrier of under 15 meV between them count as one.", "The highest power factor is sought among the dopings of 10¹⁷ to 10²¹ per cm³ that give the coefficient the carriers' own sign, and leave the Fermi level within 0.5 eV of the gap. At 300, 600 and 900 K it is still rising at one of those limits.", "The remaining notes are on the crystal's structure and ground state.", "Learned potentials relaxed some other structures of this formula and put them higher, and DFT didn't calculate them, so one may still be lower."]}, "run_times": {"this_property": ["r²SCAN+SOC single point with band energies, 2 runs (9 atoms, 80 k-points): 9 s (bands at 51 k-points) and 9 s (bands at 47 k-points) on 16 vCPUs (AMD EPYC).", "BoltzTraP2, band interpolation and Boltzmann transport (9 atoms, 5 bands, 66 irreducible k-points): 4 s on 4 vCPUs (AMD EPYC).", "BoltzTraP2, band interpolation and search for valleys (9 atoms, 5 bands, 66 irreducible k-points): 2 s on 4 vCPUs (AMD EPYC).", "Together these used 5.2 vCPU-minutes."]}}